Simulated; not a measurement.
{"formula": "HgIn2Se4", "space_group": "I-4", "property": "relaxed structure and ground state", "method": {"name": "RPBE", "program": "dft", "in_general": "The crystal is relaxed with density functional theory in a plane-wave PAW code, using RPBE, a GGA functional, with spin. DFT starts from a learned potential's guess (PET-MAD or PET-OMat) where that lies near the starting structure, and from the starting structure too where the guess goes far. A few collinear magnetic orders are tried wherever a moment survives, and the relaxation keeps the starting symmetry unless such an order lowers it. All this is at 0 K, for perfectly ordered crystals, without zero-point energy, spin–orbit coupling, a Hubbard U or long-range dispersion forces."}, "values": {"volume_Å3_per_atom": 32.55, "density_g_per_cm3": 5.44, "formation_energy_eV_per_atom": -0.406, "band_gap_eV": 0.76, "least_direct_gap_eV": 0.76, "magnetic_order": "none"}, "structure": {"cell": {"a": 6.158, "c": 12.016}, "sites": [["Hg", "2a", 0, 0, 0], ["In", "2b", 0, 0, 0.5], ["In", "2c", 0, 0.5, 0.25], ["Se", "8g", 0.2327, 0.2544, 0.6342]], "relaxed_in": "RPBE", "starting_structure": "a measured one from the Crystallography Open Database", "before_relaxation": {"space_group": "I-4", "cell": {"a": 5.764, "c": 11.8}, "sites": [["Hg", "2a", 0, 0, 0], ["In", "2b", 0, 0, 0.5], ["In", "2c", 0, 0.5, 0.25], ["Se", "8g", 0.23, 0.27, 0.637]]}}, "measured": ["Measured at an unlisted temperature: a = 5.764 Å and c = 11.800 Å (Hahn et al., Zeitschrift für anorganische und allgemeine Chemie 279, 241, 1955; COD 1537377). The relaxed volume is 16.2% larger. In the measured cell, the relaxed fractional coordinates put every atom within 0.10 Å of its measured place."], "notes_on_the_results": {"notes": ["Relaxed HgIn₂Se₄: space group I-4, 7 atoms in the primitive cell, 32.55 Å³ per atom, 5.44 g/cm³", "Neighbours: Hg has 4 Se at 2.76 Å [HgSe₄ tetrahedron]. In1 has 4 Se at 2.67 Å [InSe₄ tetrahedron]. In2 has 4 Se at 2.66 Å [InSe₄ tetrahedron, angles 106 to 117°]. Se has 2 In at 2.66 and 2.67 Å and 1 Hg at 2.76 Å.", "Formation energy: −0.406 eV per atom, from fcc Hg (space group Fm-3m, not its usual form), tetragonal In (space group I4/mmm) and trigonal Se (space group P3_121).", "Magnetism: no moments survive from a start with parallel spins.", "Band gap (RPBE): 0.76 eV, direct, at Γ."]}, "run_times": {"this_calculation": ["RPBE single point, 3 runs (7 atoms): from 10 s (6×6×6 k-mesh) to 13 s (200 k-points) on 4 vCPUs (Intel Xeon), summing to 36 s.", "RPBE relaxation (7 atoms, 5×5×5 k-mesh, 6 steps): 19 s on 4 vCPUs (Intel Xeon).", "RPBE single point with band energies, 2 runs (7 atoms, 5×5×5 k-mesh): 10 s (bands at 3 k-points) and 20 s (bands at 87 k-points) on 4 vCPUs (Intel Xeon).", "Together these used 5.7 vCPU-minutes."]}}